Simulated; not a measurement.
{"formula": "Ti2GaN", "space_group": "P6_3/mmc", "property": "relaxed structure and ground state", "method": {"name": "optB86b-vdW", "program": "VASP 6.6.1", "in_general": "The crystal is relaxed with density functional theory in VASP, a plane-wave PAW code, using optB86b-vdW, a nonlocal van der Waals functional, with spin. DFT starts from a learned potential's guess (PET-MAD or PET-OMat) where that lies near the starting structure, and from the starting structure too where the guess goes far. A few collinear magnetic orders are tried wherever a moment survives, and the relaxation keeps the starting symmetry unless such an order lowers it. All this is at 0 K, for perfectly ordered crystals, without zero-point energy, spin–orbit coupling or a Hubbard U. VASP gives the energies, forces and stresses, and our own optimiser moves the atoms and the cell, with the stress corrected for the finite cutoff."}, "structure": {"cell": {"a": 2.996, "c": 13.238}, "sites": [["Ti", "4f", "1/3", "2/3", 0.5868], ["Ga", "2c", "1/3", "2/3", 0.25], ["N", "2a", 0, 0, 0]], "relaxed_in": "optB86b-vdW", "starting_structure": "a calculated one from the Materials Project", "before_relaxation": {"space_group": "P6_3/mmc", "cell": {"a": 3.001, "c": 13.27}, "sites": [["Ti", "4f", "1/3", "2/3", 0.5872], ["Ga", "2c", "1/3", "2/3", 0.25], ["N", "2a", 0, 0, 0]]}}, "values": {"volume_Å3_per_atom": 12.86, "density_g_per_cm3": 5.79, "formation_energy_eV_per_atom": -1.329, "band_gap_eV": 0.0, "magnetic_order": "none"}, "notes_on_the_results": {"notes": ["Relaxed Ti₂GaN: space group P6_3/mmc, 8 atoms in the primitive cell, 12.86 Å³ per atom, 5.79 g/cm³", "Neighbours: Ti has 3 N at 2.08 Å, 3 Ga at 2.77 Å and 9 Ti (3 at 2.88 and 6 at 3.00 Å). Ga has 6 Ti at 2.77 Å and 6 Ga at 3.00 Å [anticuboctahedron]. N has 6 Ti at 2.08 Å [NTi₆ octahedron].", "Formation energy: −1.329 eV per atom, from ω-Ti (space group P6/mmm; optB86b-vdW puts this form 11 meV per atom lower than hcp Ti), α-Ga (space group Cmce) and N₂ molecules.", "Magnetism: no moments. No lower state came from starting with parallel spins.", "Band gap (optB86b-vdW): none, so it is a metal. The density of states at the Fermi level, averaged over about 0.1 eV, is 0.41 per eV per atom."]}, "run_times": {"this_calculation": ["VASP, optB86b-vdW single point, 4 runs (8 atoms): from 36 s (363 k-points, light settings) to 1.7 min (507 k-points) on 16 vCPUs, summing to 4.1 min.", "The learned potential PET-OMat, finite-difference Hessian to precondition DFT's relaxation, 2 runs (8 atoms): 9 to 12 s each on 4 vCPUs (Intel Xeon).", "VASP, optB86b-vdW relaxation, 2 runs (8 atoms, 3 steps): 2.1 min (300 k-points) and 2.5 min (507 k-points) on 16 vCPUs.", "VASP, optB86b-vdW single point with band energies (8 atoms, 507 k-points, bands at 108 k-points): 93 s on 16 vCPUs (AMD EPYC).", "Together these used 2.7 vCPU-hours."]}}